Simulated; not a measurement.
{"material": "amorphous Si₀.₈Al₀.₂O₀.₄₂N₀.₉₉ on GaN", "family": "amorphous insulators on GaN and silicon carbide", "design": {"channel": "GaN", "host": "Si", "guest": "Al", "share": 0.2, "nitrogen": 0.7}, "what": "one periodic stack of amorphous Si₀.₈Al₀.₂O₀.₄₂N₀.₉₉ and GaN(0001), with two interfaces", "formula": "Al11Ga120H18N179O25Si44", "method": "Quenched from the melt with the learned potential PET-MAD, and partly relaxed in r²SCAN with the channel's inner planes held. The barriers use this stack's line-up, HSE06 edges for the channel, and dielectric-dependent PBE0 edges for the vibrating glass. The channel is two mirrored halves, whose backs are capped with hydrogen and face each other across a gap.", "check_against_measurements": {"summary": "Barriers for holes were compared with 18 photoemission values from three groups, mostly of simple oxides on GaN. A change of insulator within one group's values was 0.63 eV off, against 1.03 eV for predicting no change, but among the metal oxides alone it was hardly better than predicting no change. Barriers for electrons failed the same check (1.6 eV off, no better than no change), and oxynitrides, the interface's own dipole and the other properties are unchecked.", "properties": {"barrier for holes": {"bar": "missed, with an error in a change of 0.63 eV, where 0.5 was allowed and predicting no change gives 1.03", "least_change_taken_as_resolved": "0.65 eV"}}, "failed": {"barrier for electrons": "an error in a change of 1.63 eV, against a bar of 0.50 and 1.60 for predicting no change"}}, "known_limit": "Against 12 measured cases on GaN and SiC, ten of this method's conduction edges were within about 0.8 eV, as often high as low. MgO's was about 3 eV too low, and that of an oxide of Al and Ti 1.5 eV too high. So a change in the barrier for electrons between insulators was no better than predicting none.", "caveats": ["By our own rule, a cell is partly crystallised if its cations' strongest Bragg peak is over half a perfect crystal's. Glassy ones have 0.15 to 0.4 of it, and some lie between.", "The hybrid's gaps of these glasses can miss those of real films by about 2 eV either way. Silica's is 9.9 eV against a measured 8.9 (Afanas'ev and Stesmans, 2000), and MgO's barriers on GaN are 2.3 eV for holes and 0.1 for electrons, against a measured 1.2 and 2.8 (Supardan and colleagues, 2019)."], "against_photoemission": "This very pair wasn't compared. In the check's Si₃N₄ on GaN, the barrier for holes is 0.53 eV above one group's measured value. Nitrogen moves the valence edge, and this design may miss by another amount.", "quench_ps": 13.8, "partly_crystallised": false, "strongest_bragg_peak_of_the_cations": 0.372, "barriers_ev": {"electrons": 2.194, "holes": 0.15}, "r2scan_gap_at_one_k_point_ev": 1.006, "largest_force_left_ev_angstrom": 0.084, "structure_from_learned_potential": {"lattice_angstrom": [[9.567, 5.524, 0.0], [-9.567, 5.524, 0.0], [0.0, 0.0, 46.148]], "sites_fractional": [["Ga", 0.996, 0.4884, 0.6074], ["Ga", 0.1625, 0.8256, 0.6066], ["Ga", 0.9955, 0.9827, 0.6086], ["Ga", 0.1772, 0.33, 0.6061], ["Ga", 0.3285, 0.6654, 0.6022], ["Ga", 0.3347, 0.1579, 0.6093], ["Ga", 0.4875, 0.4876, 0.606], ["Ga", 0.6625, 0.8219, 0.6087], ["Ga", 0.5027, 0.9954, 0.6098], ["Ga", 0.6664, 0.3204, 0.6107], ["Ga", 0.8288, 0.6515, 0.6076], ["Ga", 0.849, 0.1623, 0.6127], ["N", 0.1583, 0.6586, 0.5917], ["N", 0.334, 0.9933, 0.5944], ["N", 0.1651, 0.1556, 0.5954], ["N", 0.3323, 0.5007, 0.59], ["N", 0.5029, 0.8314, 0.5939], ["N", 0.5007, 0.3268, 0.5944], ["N", 0.6606, 0.6564, 0.5953], ["N", 0.8298, 0.9905, 0.5962], ["N", 0.676, 0.1598, 0.5963], ["N", 0.8284, 0.4851, 0.5938], ["N", 0.9938, 0.8209, 0.5925], ["N", 0.0052, 0.3253, 0.5943], ["Ga", 0.1644, 0.6657, 0.5504], ["Ga", 0.3337, 0.9994, 0.5521], ["Ga", 0.1667, 0.1646, 0.5522], ["Ga", 0.3332, 0.4999, 0.5493], ["Ga", 0.5016, 0.8347, 0.5514], ["Ga", 0.5009, 0.3322, 0.552], ["Ga", 0.6662, 0.6657, 0.552], ["Ga", 0.8329, 0.9999, 0.5528], ["Ga", 0.6689, 0.1664, 0.5532], ["Ga", 0.8324, 0.4976, 0.5519], ["Ga", 0.9993, 0.8319, 0.5512], ["Ga", 0.0001, 0.3321, 0.5519], ["N", 0.0, 0.5, 0.5378], ["N", 0.1667, 0.8333, 0.5378], ["N", 0.0, 0.0, 0.5378], ["N", 0.1667, 0.3333, 0.5378], ["N", 0.3333, 0.6667, 0.5378], ["N", 0.3333, 0.1667, 0.5378], ["N", 0.5, 0.5, 0.5378], ["N", 0.6667, 0.8333, 0.5378], ["N", 0.5, 0.0, 0.5378], ["N", 0.6667, 0.3333, 0.5378], ["N", 0.8333, 0.6667, 0.5378], ["N", 0.8333, 0.1667, 0.5378], ["Ga", 0.0, 0.5, 0.4954], ["Ga", 0.1667, 0.8333, 0.4954], ["Ga", 0.0, 0.0, 0.4954], ["Ga", 0.1667, 0.3333, 0.4954], ["Ga", 0.3333, 0.6667, 0.4954], ["Ga", 0.3333, 0.1667, 0.4954], ["Ga", 0.5, 0.5, 0.4954], ["Ga", 0.6667, 0.8333, 0.4954], ["Ga", 0.5, 0.0, 0.4954], ["Ga", 0.6667, 0.3333, 0.4954], ["Ga", 0.8333, 0.6667, 0.4954], ["Ga", 0.8333, 0.1667, 0.4954], ["N", 0.1667, 0.6667, 0.4816], ["N", 0.3333, 1.0, 0.4816], ["N", 0.1667, 0.1667, 0.4816], ["N", 0.3333, 0.5, 0.4816], ["N", 0.5, 0.8333, 0.4816], ["N", 0.5, 0.3333, 0.4816], ["N", 0.6667, 0.6667, 0.4816], ["N", 0.8333, 1.0, 0.4816], ["N", 0.6667, 0.1667, 0.4816], ["N", 0.8333, 0.5, 0.4816], ["N", 0.0, 0.8333, 0.4816], ["N", 1.0, 0.3333, 0.4816], ["Ga", 0.1667, 0.6667, 0.4392], ["Ga", 0.3333, 1.0, 0.4392], ["Ga", 0.1667, 0.1667, 0.4392], ["Ga", 0.3333, 0.5, 0.4392], ["Ga", 0.5, 0.8333, 0.4392], ["Ga", 0.5, 0.3333, 0.4392], ["Ga", 0.6667, 0.6667, 0.4392], ["Ga", 0.8333, 1.0, 0.4392], ["Ga", 0.6667, 0.1667, 0.4392], ["Ga", 0.8333, 0.5, 0.4392], ["Ga", 0.0, 0.8333, 0.4392], ["Ga", 1.0, 0.3333, 0.4392], ["N", 0.0, 0.5, 0.4253], ["N", 0.1667, 0.8333, 0.4253], ["N", 0.0, 0.0, 0.4253], ["N", 0.1667, 0.3333, 0.4253], ["N", 0.3333, 0.6667, 0.4253], ["N", 0.3333, 0.1667, 0.4253], ["N", 0.5, 0.5, 0.4253], ["N", 0.6667, 0.8333, 0.4253], ["N", 0.5, 0.0, 0.4253], ["N", 0.6667, 0.3333, 0.4253], ["N", 0.8333, 0.6667, 0.4253], ["N", 0.8333, 0.1667, 0.4253], ["Ga", 0.0, 0.5, 0.3829], ["Ga", 0.1667, 0.8333, 0.3829], ["Ga", 0.0, 0.0, 0.3829], ["Ga", 0.1667, 0.3333, 0.3829], ["Ga", 0.3333, 0.6667, 0.3829], ["Ga", 0.3333, 0.1667, 0.3829], ["Ga", 0.5, 0.5, 0.3829], ["Ga", 0.6667, 0.8333, 0.3829], ["Ga", 0.5, 0.0, 0.3829], ["Ga", 0.6667, 0.3333, 0.3829], ["Ga", 0.8333, 0.6667, 0.3829], ["Ga", 0.8333, 0.1667, 0.3829], ["N", 0.1667, 0.6667, 0.369], ["N", 0.3333, 1.0, 0.369], ["N", 0.1667, 0.1667, 0.369], ["N", 0.3333, 0.5, 0.369], ["N", 0.5, 0.8333, 0.369], ["N", 0.5, 0.3333, 0.369], ["N", 0.6667, 0.6667, 0.369], ["N", 0.8333, 1.0, 0.369], ["N", 0.6667, 0.1667, 0.369], ["N", 0.8333, 0.5, 0.369], ["N", 0.0, 0.8333, 0.369], ["N", 1.0, 0.3333, 0.369], ["H", 0.3333, 1.0, 0.3469], ["H", 0.1667, 0.1667, 0.3469], ["H", 0.3333, 0.5, 0.3469], ["H", 0.5, 0.8333, 0.3469], ["H", 0.6667, 0.6667, 0.3469], ["H", 0.6667, 0.1667, 0.3469], ["H", 0.8333, 0.5, 0.3469], ["H", 0.0, 0.8333, 0.3469], ["H", 1.0, 0.3333, 0.3469], ["Ga", 0.0061, 0.5129, 0.0027], ["Ga", 0.1684, 0.8428, 0.0075], ["Ga", 0.0098, 0.0198, 0.9976], ["Ga", 0.1791, 0.3428, 0.0013], ["Ga", 0.3286, 0.673, 0.9964], ["Ga", 0.3372, 0.1778, 0.0022], ["Ga", 0.5031, 0.5116, 0.9981], ["Ga", 0.6556, 0.8404, 0.0006], ["Ga", 0.5012, 0.0098, 0.001], ["Ga", 0.6697, 0.3452, 0.9998], ["Ga", 0.8321, 0.6939, 0.9926], ["Ga", 0.8295, 0.1659, 0.0], ["N", 0.1667, 0.6758, 0.0159], ["N", 0.3347, 0.0086, 0.0153], ["N", 0.1716, 0.177, 0.0162], ["N", 0.3381, 0.5137, 0.0138], ["N", 0.488, 0.8378, 0.0151], ["N", 0.5046, 0.347, 0.0146], ["N", 0.6691, 0.6775, 0.0133], ["N", 0.8345, 0.0034, 0.0134], ["N", 0.6735, 0.1787, 0.0148], ["N", 0.8391, 0.5196, 0.0097], ["N", 0.0014, 0.8463, 0.0111], ["N", 0.0025, 0.3393, 0.0103], ["Ga", 0.1685, 0.6672, 0.0579], ["Ga", 0.3357, 0.0025, 0.0576], ["Ga", 0.1672, 0.1673, 0.0573], ["Ga", 0.3358, 0.503, 0.0558], ["Ga", 0.4979, 0.833, 0.0564], ["Ga", 0.5008, 0.3361, 0.0563], ["Ga", 0.6668, 0.6675, 0.0553], ["Ga", 0.8333, 0.9996, 0.0558], ["Ga", 0.6677, 0.1681, 0.0566], ["Ga", 0.8329, 0.5031, 0.0551], ["Ga", 0.9969, 0.8342, 0.0558], ["Ga", 0.0003, 0.3329, 0.0561], ["N", 0.0, 0.5, 0.0701], ["N", 0.1667, 0.8333, 0.0701], ["N", 0.0, 0.0, 0.0701], ["N", 0.1667, 0.3333, 0.0701], ["N", 0.3333, 0.6667, 0.0701], ["N", 0.3333, 0.1667, 0.0701], ["N", 0.5, 0.5, 0.0701], ["N", 0.6667, 0.8333, 0.0701], ["N", 0.5, 0.0, 0.0701], ["N", 0.6667, 0.3333, 0.0701], ["N", 0.8333, 0.6667, 0.0701], ["N", 0.8333, 0.1667, 0.0701], ["Ga", 0.0, 0.5, 0.1126], ["Ga", 0.1667, 0.8333, 0.1126], ["Ga", 0.0, 0.0, 0.1126], ["Ga", 0.1667, 0.3333, 0.1126], ["Ga", 0.3333, 0.6667, 0.1126], ["Ga", 0.3333, 0.1667, 0.1126], ["Ga", 0.5, 0.5, 0.1126], ["Ga", 0.6667, 0.8333, 0.1126], ["Ga", 0.5, 0.0, 0.1126], ["Ga", 0.6667, 0.3333, 0.1126], ["Ga", 0.8333, 0.6667, 0.1126], ["Ga", 0.8333, 0.1667, 0.1126], ["N", 0.1667, 0.6667, 0.1264], ["N", 0.3333, 1.0, 0.1264], ["N", 0.1667, 0.1667, 0.1264], ["N", 0.3333, 0.5, 0.1264], ["N", 0.5, 0.8333, 0.1264], ["N", 0.5, 0.3333, 0.1264], ["N", 0.6667, 0.6667, 0.1264], ["N", 0.8333, 1.0, 0.1264], ["N", 0.6667, 0.1667, 0.1264], ["N", 0.8333, 0.5, 0.1264], ["N", 0.0, 0.8333, 0.1264], ["N", 1.0, 0.3333, 0.1264], ["Ga", 0.1667, 0.6667, 0.1688], ["Ga", 0.3333, 1.0, 0.1688], ["Ga", 0.1667, 0.1667, 0.1688], ["Ga", 0.3333, 0.5, 0.1688], ["Ga", 0.5, 0.8333, 0.1688], ["Ga", 0.5, 0.3333, 0.1688], ["Ga", 0.6667, 0.6667, 0.1688], ["Ga", 0.8333, 1.0, 0.1688], ["Ga", 0.6667, 0.1667, 0.1688], ["Ga", 0.8333, 0.5, 0.1688], ["Ga", 0.0, 0.8333, 0.1688], ["Ga", 1.0, 0.3333, 0.1688], ["N", 0.0, 0.5, 0.1827], ["N", 0.1667, 0.8333, 0.1827], ["N", 0.0, 0.0, 0.1827], ["N", 0.1667, 0.3333, 0.1827], ["N", 0.3333, 0.6667, 0.1827], ["N", 0.3333, 0.1667, 0.1827], ["N", 0.5, 0.5, 0.1827], ["N", 0.6667, 0.8333, 0.1827], ["N", 0.5, 0.0, 0.1827], ["N", 0.6667, 0.3333, 0.1827], ["N", 0.8333, 0.6667, 0.1827], ["N", 0.8333, 0.1667, 0.1827], ["Ga", 0.0, 0.5, 0.2251], ["Ga", 0.1667, 0.8333, 0.2251], ["Ga", 0.0, 0.0, 0.2251], ["Ga", 0.1667, 0.3333, 0.2251], ["Ga", 0.3333, 0.6667, 0.2251], ["Ga", 0.3333, 0.1667, 0.2251], ["Ga", 0.5, 0.5, 0.2251], ["Ga", 0.6667, 0.8333, 0.2251], ["Ga", 0.5, 0.0, 0.2251], ["Ga", 0.6667, 0.3333, 0.2251], ["Ga", 0.8333, 0.6667, 0.2251], ["Ga", 0.8333, 0.1667, 0.2251], ["N", 0.1667, 0.6667, 0.239], ["N", 0.3333, 1.0, 0.239], ["N", 0.1667, 0.1667, 0.239], ["N", 0.3333, 0.5, 0.239], ["N", 0.5, 0.8333, 0.239], ["N", 0.5, 0.3333, 0.239], ["N", 0.6667, 0.6667, 0.239], ["N", 0.8333, 1.0, 0.239], ["N", 0.6667, 0.1667, 0.239], ["N", 0.8333, 0.5, 0.239], ["N", 0.0, 0.8333, 0.239], ["N", 1.0, 0.3333, 0.239], ["H", 0.3333, 1.0, 0.2611], ["H", 0.1667, 0.1667, 0.2611], ["H", 0.3333, 0.5, 0.2611], ["H", 0.5, 0.8333, 0.2611], ["H", 0.6667, 0.6667, 0.2611], ["H", 0.6667, 0.1667, 0.2611], ["H", 0.8333, 0.5, 0.2611], ["H", 0.0, 0.8333, 0.2611], ["H", 1.0, 0.3333, 0.2611], ["N", 0.4736, 0.7928, 0.8677], ["Si", 0.1661, 0.4826, 0.7679], ["N", 0.1812, 0.3946, 0.7973], ["O", 0.6413, 0.3318, 0.961], ["O", 0.2427, 0.3689, 0.9609], ["N", 0.9654, 0.9295, 0.6484], ["O", 0.1031, 0.1193, 0.8574], ["Al", 0.1337, 0.8008, 0.8348], ["N", 0.6928, 0.5614, 0.8404], ["O", 0.9106, 0.7486, 0.8978], ["Si", 0.5798, 0.7239, 0.8762], ["Si", 0.7552, 0.0028, 0.8315], ["Al", 0.3506, 0.0276, 0.9014], ["O", 0.4775, 0.1836, 0.916], ["N", 0.174, 0.4177, 0.6825], ["N", 0.9447, 0.1867, 0.6532], ["Al", 0.943, 0.6509, 0.7692], ["Si", 0.307, 0.5217, 0.6583], ["N", 0.9291, 0.0805, 0.8121], ["N", 0.1778, 0.0914, 0.8], ["Si", 0.4407, 0.8001, 0.8298], ["Si", 0.5023, 0.1427, 0.6647], ["Si", 0.5037, 0.1912, 0.9497], ["Si", 0.7193, 0.4762, 0.6651], ["O", 0.6099, 0.7793, 0.652], ["O", 0.6903, 0.8477, 0.7468], ["N", 0.8036, 0.122, 0.8593], ["Si", 0.9962, 0.3481, 0.6704], ["N", 0.9992, 0.8578, 0.8342], ["Al", 0.1563, 0.4469, 0.9413], ["N", 0.5017, 0.9965, 0.6512], ["N", 0.2449, 0.4765, 0.7365], ["N", 0.1127, 0.8234, 0.7785], ["N", 0.8354, 0.6327, 0.6482], ["N", 0.1282, 0.7868, 0.6469], ["N", 0.1033, 0.6896, 0.8677], ["Si", 0.2623, 0.5683, 0.7065], ["Si", 0.2418, 0.7054, 0.928], ["Si", 0.0072, 0.2607, 0.8012], ["N", 0.4789, 0.5431, 0.8761], ["Al", 0.4869, 0.8363, 0.6673], ["Si", 0.9806, 0.786, 0.6602], ["Al", 0.3521, 0.2181, 0.8121], ["N", 0.6435, 0.9947, 0.91], ["N", 0.1925, 0.665, 0.6933], ["Si", 0.1315, 0.9846, 0.7702], ["Si", 0.8642, 0.4483, 0.7209], ["Al", 0.8037, 0.7568, 0.8333], ["N", 0.4731, 0.1539, 0.8165], ["Si", 0.7166, 0.9554, 0.7205], ["Si", 0.1206, 0.5407, 0.8741], ["N", 0.355, 0.8631, 0.914], ["Si", 0.5374, 0.1929, 0.8519], ["N", 0.1638, 0.964, 0.8957], ["N", 0.9135, 0.3216, 0.8171], ["N", 0.8151, 0.6836, 0.7493], ["O", 0.0418, 0.204, 0.7325], ["Si", 0.0718, 0.7795, 0.8959], ["Si", 0.6236, 0.9853, 0.9462], ["Si", 0.1084, 0.7296, 0.7147], ["Al", 0.4274, 0.9742, 0.7282], ["N", 0.9302, 0.0118, 0.9097], ["N", 0.591, 0.9582, 0.817], ["O", 0.2488, 0.854, 0.7282], ["N", 0.6622, 0.3062, 0.6534], ["N", 0.3242, 0.3995, 0.6398], ["Si", 0.4072, 0.3396, 0.6627], ["N", 0.2257, 0.6186, 0.9607], ["Si", 0.6286, 0.7105, 0.9465], ["N", 0.391, 0.3882, 0.8257], ["N", 0.4284, 0.1023, 0.7006], ["Si", 0.0476, 0.0289, 0.8264], ["Si", 0.3139, 0.4896, 0.8219], ["N", 0.807, 0.7616, 0.9547], ["Si", 0.8436, 0.8159, 0.919], ["O", 0.0011, 0.2916, 0.9334], ["N", 0.9994, 0.5943, 0.7364], ["Si", 0.5192, 0.4528, 0.8522], ["Si", 0.2857, 0.1269, 0.7047], ["Al", 0.2029, 0.3149, 0.712], ["O", 0.9655, 0.4038, 0.8741], ["N", 0.3791, 0.1841, 0.6502], ["N", 0.0618, 0.1029, 0.9602], ["N", 0.3092, 0.6664, 0.6436], ["O", 0.3629, 0.3121, 0.6994], ["O", 0.213, 0.4737, 0.8551], ["Si", 0.5856, 0.6483, 0.6753], ["Si", 0.9684, 0.0548, 0.6703], ["O", 0.4875, 0.3004, 0.8647], ["Si", 0.2688, 0.8145, 0.7821], ["N", 0.0186, 0.4844, 0.6487], ["N", 0.2968, 0.8226, 0.8193], ["O", 0.8004, 0.0913, 0.9584], ["N", 0.4221, 0.6542, 0.8154], ["Si", 0.2305, 0.2208, 0.9465], ["N", 0.6692, 0.753, 0.9095], ["N", 0.9762, 0.3345, 0.7666], ["O", 0.524, 0.5561, 0.9587], ["O", 0.7086, 0.7065, 0.6986], ["O", 0.9639, 0.9549, 0.7573], ["N", 0.992, 0.7771, 0.6981], ["O", 0.7653, 0.104, 0.737], ["N", 0.2195, 0.2494, 0.9087], ["O", 0.2113, 0.6459, 0.7732], ["N", 0.4679, 0.0423, 0.8704], ["Si", 0.9487, 0.1293, 0.9403], ["N", 0.5671, 0.493, 0.6617], ["N", 0.347, 0.1814, 0.9617], ["O", 0.5605, 0.9126, 0.7055], ["O", 0.7778, 0.3595, 0.7489], ["N", 0.2128, 0.5503, 0.9062], ["N", 0.5264, 0.0501, 0.9614], ["N", 0.7162, 0.3192, 0.8478], ["O", 0.0923, 0.7078, 0.9254], ["Al", 0.7807, 0.999, 0.8872], ["Si", 0.8305, 0.3435, 0.7839], ["Si", 0.152, 0.6526, 0.6569], ["N", 0.1257, 0.1178, 0.6911], ["Si", 0.9139, 0.2453, 0.7341], ["Al", 0.2946, 0.4412, 0.8885], ["Si", 0.822, 0.6679, 0.7131], ["O", 0.7681, 0.7886, 0.7978], ["N", 0.9186, 0.3405, 0.7042], ["Si", 0.5397, 0.0621, 0.7967], ["Si", 0.0258, 0.0445, 0.7237], ["O", 0.6881, 0.1903, 0.7861], ["N", 0.8684, 0.9873, 0.7025], ["Si", 0.8533, 0.2879, 0.8513], ["Si", 0.759, 0.4656, 0.8282], ["N", 0.1958, 0.0751, 0.7377], ["N", 0.5917, 0.8297, 0.9614], ["N", 0.7698, 0.5001, 0.7007], ["N", 0.85, 0.5058, 0.7973], ["Si", 0.1118, 0.0871, 0.8919], ["N", 0.4229, 0.6195, 0.6872], ["Si", 0.4924, 0.9246, 0.8899], ["N", 0.4263, 0.9596, 0.7687], ["N", 0.7341, 0.8548, 0.855], ["Si", 0.7931, 0.8088, 0.7643]]}, "structure_after_r2scan": {"lattice_angstrom": [[9.567, 5.524, 0.0], [-9.567, 5.524, 0.0], [0.0, 0.0, 46.148]], "sites_fractional": [["Ga", 0.9942, 0.4846, 0.6072], ["Ga", 0.1598, 0.8216, 0.6072], ["Ga", 0.9933, 0.9789, 0.6091], ["Ga", 0.1754, 0.3263, 0.6062], ["Ga", 0.3264, 0.6624, 0.6029], ["Ga", 0.3331, 0.1547, 0.6095], ["Ga", 0.4849, 0.4838, 0.6064], ["Ga", 0.6601, 0.8181, 0.609], ["Ga", 0.501, 0.9927, 0.6103], ["Ga", 0.6642, 0.3173, 0.611], ["Ga", 0.8264, 0.6479, 0.608], ["Ga", 0.847, 0.1581, 0.6128], ["N", 0.157, 0.656, 0.5918], ["N", 0.3317, 0.9897, 0.5947], ["N", 0.1635, 0.152, 0.5955], ["N", 0.3308, 0.4986, 0.5902], ["N", 0.5008, 0.8284, 0.5943], ["N", 0.4987, 0.324, 0.5944], ["N", 0.6585, 0.6529, 0.5954], ["N", 0.8281, 0.9868, 0.5962], ["N", 0.674, 0.1571, 0.5964], ["N", 0.8267, 0.4822, 0.5939], ["N", 0.992, 0.8176, 0.5928], ["N", 0.0038, 0.3216, 0.5943], ["Ga", 0.1644, 0.6656, 0.5507], ["Ga", 0.3334, 0.9989, 0.5523], ["Ga", 0.1665, 0.1641, 0.5523], ["Ga", 0.3331, 0.5, 0.5496], ["Ga", 0.5013, 0.8345, 0.5518], ["Ga", 0.5007, 0.332, 0.5521], ["Ga", 0.6658, 0.6653, 0.5522], ["Ga", 0.8326, 0.9993, 0.5529], ["Ga", 0.6686, 0.166, 0.5534], ["Ga", 0.8321, 0.4972, 0.552], ["Ga", 0.9991, 0.8315, 0.5515], ["Ga", 0.0, 0.3315, 0.552], ["N", 0.0, 0.5, 0.5378], ["N", 0.1667, 0.8333, 0.5378], ["N", 0.0, 0.0, 0.5378], ["N", 0.1667, 0.3333, 0.5378], ["N", 0.3333, 0.6667, 0.5378], ["N", 0.3333, 0.1667, 0.5378], ["N", 0.5, 0.5, 0.5378], ["N", 0.6667, 0.8333, 0.5378], ["N", 0.5, 0.0, 0.5378], ["N", 0.6667, 0.3333, 0.5378], ["N", 0.8333, 0.6667, 0.5378], ["N", 0.8333, 0.1667, 0.5378], ["Ga", 0.0, 0.5, 0.4954], ["Ga", 0.1667, 0.8333, 0.4954], ["Ga", 0.0, 0.0, 0.4954], ["Ga", 0.1667, 0.3333, 0.4954], ["Ga", 0.3333, 0.6667, 0.4954], ["Ga", 0.3333, 0.1667, 0.4954], ["Ga", 0.5, 0.5, 0.4954], ["Ga", 0.6667, 0.8333, 0.4954], ["Ga", 0.5, 0.0, 0.4954], ["Ga", 0.6667, 0.3333, 0.4954], ["Ga", 0.8333, 0.6667, 0.4954], ["Ga", 0.8333, 0.1667, 0.4954], ["N", 0.1667, 0.6667, 0.4816], ["N", 0.3333, 1.0, 0.4816], ["N", 0.1667, 0.1667, 0.4816], ["N", 0.3333, 0.5, 0.4816], ["N", 0.5, 0.8333, 0.4816], ["N", 0.5, 0.3333, 0.4816], ["N", 0.6667, 0.6667, 0.4816], ["N", 0.8333, 1.0, 0.4816], ["N", 0.6667, 0.1667, 0.4816], ["N", 0.8333, 0.5, 0.4816], ["N", 0.0, 0.8333, 0.4816], ["N", 1.0, 0.3333, 0.4816], ["Ga", 0.1667, 0.6667, 0.4392], ["Ga", 0.3333, 1.0, 0.4392], ["Ga", 0.1667, 0.1667, 0.4392], ["Ga", 0.3333, 0.5, 0.4392], ["Ga", 0.5, 0.8333, 0.4392], ["Ga", 0.5, 0.3333, 0.4392], ["Ga", 0.6667, 0.6667, 0.4392], ["Ga", 0.8333, 1.0, 0.4392], ["Ga", 0.6667, 0.1667, 0.4392], ["Ga", 0.8333, 0.5, 0.4392], ["Ga", 0.0, 0.8333, 0.4392], ["Ga", 1.0, 0.3333, 0.4392], ["N", 0.0, 0.5, 0.4253], ["N", 0.1667, 0.8333, 0.4253], ["N", 0.0, 0.0, 0.4253], ["N", 0.1667, 0.3333, 0.4253], ["N", 0.3333, 0.6667, 0.4253], ["N", 0.3333, 0.1667, 0.4253], ["N", 0.5, 0.5, 0.4253], ["N", 0.6667, 0.8333, 0.4253], ["N", 0.5, 0.0, 0.4253], ["N", 0.6667, 0.3333, 0.4253], ["N", 0.8333, 0.6667, 0.4253], ["N", 0.8333, 0.1667, 0.4253], ["Ga", 0.0, 0.5, 0.3829], ["Ga", 0.1667, 0.8333, 0.3829], ["Ga", 0.0, 0.0, 0.3829], ["Ga", 0.1667, 0.3333, 0.3829], ["Ga", 0.3333, 0.6667, 0.3829], ["Ga", 0.3333, 0.1667, 0.3829], ["Ga", 0.5, 0.5, 0.3829], ["Ga", 0.6667, 0.8333, 0.3829], ["Ga", 0.5, 0.0, 0.3829], ["Ga", 0.6667, 0.3333, 0.3829], ["Ga", 0.8333, 0.6667, 0.3829], ["Ga", 0.8333, 0.1667, 0.3829], ["N", 0.1667, 0.6667, 0.369], ["N", 0.3333, 1.0, 0.369], ["N", 0.1667, 0.1667, 0.369], ["N", 0.3333, 0.5, 0.369], ["N", 0.5, 0.8333, 0.369], ["N", 0.5, 0.3333, 0.369], ["N", 0.6667, 0.6667, 0.369], ["N", 0.8333, 1.0, 0.369], ["N", 0.6667, 0.1667, 0.369], ["N", 0.8333, 0.5, 0.369], ["N", 0.0, 0.8333, 0.369], ["N", 1.0, 0.3333, 0.369], ["H", 0.3333, 1.0, 0.3469], ["H", 0.1667, 0.1667, 0.3469], ["H", 0.3333, 0.5, 0.3469], ["H", 0.5, 0.8333, 0.3469], ["H", 0.6667, 0.6667, 0.3469], ["H", 0.6667, 0.1667, 0.3469], ["H", 0.8333, 0.5, 0.3469], ["H", 0.0, 0.8333, 0.3469], ["H", 1.0, 0.3333, 0.3469], ["Ga", 0.0196, 0.5207, 0.9974], ["Ga", 0.1699, 0.8445, 0.0076], ["Ga", 0.008, 0.0178, 0.9982], ["Ga", 0.1781, 0.3412, 0.0012], ["Ga", 0.3282, 0.6708, 0.9968], ["Ga", 0.3369, 0.1778, 0.0025], ["Ga", 0.5034, 0.5091, 0.9986], ["Ga", 0.6553, 0.8376, 0.0007], ["Ga", 0.5012, 0.0086, 0.0014], ["Ga", 0.6716, 0.3445, 0.9991], ["Ga", 0.8318, 0.6901, 0.9928], ["Ga", 0.8298, 0.1654, 0.9999], ["N", 0.1702, 0.6789, 0.0161], ["N", 0.3363, 0.01, 0.0157], ["N", 0.1708, 0.1761, 0.0163], ["N", 0.338, 0.5118, 0.0138], ["N", 0.4893, 0.8374, 0.0153], ["N", 0.5064, 0.3463, 0.0147], ["N", 0.6692, 0.6759, 0.0136], ["N", 0.8334, 0.0023, 0.0136], ["N", 0.6743, 0.1784, 0.0147], ["N", 0.8448, 0.519, 0.0083], ["N", 0.0013, 0.8451, 0.0115], ["N", 0.0034, 0.3404, 0.0099], ["Ga", 0.168, 0.6668, 0.0575], ["Ga", 0.3356, 0.0024, 0.0577], ["Ga", 0.167, 0.1675, 0.0572], ["Ga", 0.3355, 0.5026, 0.0558], ["Ga", 0.4977, 0.8329, 0.0565], ["Ga", 0.5014, 0.3361, 0.0563], ["Ga", 0.6669, 0.6673, 0.0554], ["Ga", 0.833, 0.9996, 0.0558], ["Ga", 0.6681, 0.1686, 0.0564], ["Ga", 0.8353, 0.5036, 0.0539], ["Ga", 0.9968, 0.834, 0.0557], ["Ga", 0.0002, 0.334, 0.0553], ["N", 0.0, 0.5, 0.0701], ["N", 0.1667, 0.8333, 0.0701], ["N", 0.0, 0.0, 0.0701], ["N", 0.1667, 0.3333, 0.0701], ["N", 0.3333, 0.6667, 0.0701], ["N", 0.3333, 0.1667, 0.0701], ["N", 0.5, 0.5, 0.0701], ["N", 0.6667, 0.8333, 0.0701], ["N", 0.5, 0.0, 0.0701], ["N", 0.6667, 0.3333, 0.0701], ["N", 0.8333, 0.6667, 0.0701], ["N", 0.8333, 0.1667, 0.0701], ["Ga", 0.0, 0.5, 0.1126], ["Ga", 0.1667, 0.8333, 0.1126], ["Ga", 0.0, 0.0, 0.1126], ["Ga", 0.1667, 0.3333, 0.1126], ["Ga", 0.3333, 0.6667, 0.1126], ["Ga", 0.3333, 0.1667, 0.1126], ["Ga", 0.5, 0.5, 0.1126], ["Ga", 0.6667, 0.8333, 0.1126], ["Ga", 0.5, 0.0, 0.1126], ["Ga", 0.6667, 0.3333, 0.1126], ["Ga", 0.8333, 0.6667, 0.1126], ["Ga", 0.8333, 0.1667, 0.1126], ["N", 0.1667, 0.6667, 0.1264], ["N", 0.3333, 1.0, 0.1264], ["N", 0.1667, 0.1667, 0.1264], ["N", 0.3333, 0.5, 0.1264], ["N", 0.5, 0.8333, 0.1264], ["N", 0.5, 0.3333, 0.1264], ["N", 0.6667, 0.6667, 0.1264], ["N", 0.8333, 1.0, 0.1264], ["N", 0.6667, 0.1667, 0.1264], ["N", 0.8333, 0.5, 0.1264], ["N", 0.0, 0.8333, 0.1264], ["N", 1.0, 0.3333, 0.1264], ["Ga", 0.1667, 0.6667, 0.1688], ["Ga", 0.3333, 1.0, 0.1688], ["Ga", 0.1667, 0.1667, 0.1688], ["Ga", 0.3333, 0.5, 0.1688], ["Ga", 0.5, 0.8333, 0.1688], ["Ga", 0.5, 0.3333, 0.1688], ["Ga", 0.6667, 0.6667, 0.1688], ["Ga", 0.8333, 1.0, 0.1688], ["Ga", 0.6667, 0.1667, 0.1688], ["Ga", 0.8333, 0.5, 0.1688], ["Ga", 0.0, 0.8333, 0.1688], ["Ga", 1.0, 0.3333, 0.1688], ["N", 0.0, 0.5, 0.1827], ["N", 0.1667, 0.8333, 0.1827], ["N", 0.0, 0.0, 0.1827], ["N", 0.1667, 0.3333, 0.1827], ["N", 0.3333, 0.6667, 0.1827], ["N", 0.3333, 0.1667, 0.1827], ["N", 0.5, 0.5, 0.1827], ["N", 0.6667, 0.8333, 0.1827], ["N", 0.5, 0.0, 0.1827], ["N", 0.6667, 0.3333, 0.1827], ["N", 0.8333, 0.6667, 0.1827], ["N", 0.8333, 0.1667, 0.1827], ["Ga", 0.0, 0.5, 0.2251], ["Ga", 0.1667, 0.8333, 0.2251], ["Ga", 0.0, 0.0, 0.2251], ["Ga", 0.1667, 0.3333, 0.2251], ["Ga", 0.3333, 0.6667, 0.2251], ["Ga", 0.3333, 0.1667, 0.2251], ["Ga", 0.5, 0.5, 0.2251], ["Ga", 0.6667, 0.8333, 0.2251], ["Ga", 0.5, 0.0, 0.2251], ["Ga", 0.6667, 0.3333, 0.2251], ["Ga", 0.8333, 0.6667, 0.2251], ["Ga", 0.8333, 0.1667, 0.2251], ["N", 0.1667, 0.6667, 0.239], ["N", 0.3333, 1.0, 0.239], ["N", 0.1667, 0.1667, 0.239], ["N", 0.3333, 0.5, 0.239], ["N", 0.5, 0.8333, 0.239], ["N", 0.5, 0.3333, 0.239], ["N", 0.6667, 0.6667, 0.239], ["N", 0.8333, 1.0, 0.239], ["N", 0.6667, 0.1667, 0.239], ["N", 0.8333, 0.5, 0.239], ["N", 0.0, 0.8333, 0.239], ["N", 1.0, 0.3333, 0.239], ["H", 0.3333, 1.0, 0.2611], ["H", 0.1667, 0.1667, 0.2611], ["H", 0.3333, 0.5, 0.2611], ["H", 0.5, 0.8333, 0.2611], ["H", 0.6667, 0.6667, 0.2611], ["H", 0.6667, 0.1667, 0.2611], ["H", 0.8333, 0.5, 0.2611], ["H", 0.0, 0.8333, 0.2611], ["H", 1.0, 0.3333, 0.2611], ["N", 0.4617, 0.7774, 0.8685], ["Si", 0.1597, 0.4694, 0.7689], ["N", 0.1761, 0.3819, 0.7983], ["O", 0.6337, 0.3217, 0.9608], ["O", 0.2342, 0.3601, 0.9608], ["N", 0.9601, 0.922, 0.6487], ["O", 0.0942, 0.1034, 0.8579], ["Al", 0.1235, 0.7861, 0.8353], ["N", 0.6826, 0.546, 0.8406], ["O", 0.8986, 0.7355, 0.8978], ["Si", 0.5693, 0.7099, 0.8766], ["Si", 0.7453, 0.9885, 0.8319], ["Al", 0.3395, 0.0129, 0.902], ["O", 0.4638, 0.1697, 0.9165], ["N", 0.1672, 0.4084, 0.6825], ["N", 0.9377, 0.1776, 0.6531], ["Al", 0.9336, 0.6391, 0.7696], ["Si", 0.3011, 0.5145, 0.6589], ["N", 0.9201, 0.0669, 0.813], ["N", 0.1683, 0.0776, 0.8008], ["Si", 0.4309, 0.7855, 0.8303], ["Si", 0.4956, 0.1356, 0.6654], ["Si", 0.4951, 0.181, 0.9499], ["Si", 0.7111, 0.4689, 0.6657], ["O", 0.6017, 0.7691, 0.6523], ["O", 0.6813, 0.8374, 0.7474], ["N", 0.7929, 0.1068, 0.8599], ["Si", 0.9906, 0.3395, 0.6702], ["N", 0.9879, 0.8414, 0.8347], ["Al", 0.1419, 0.4306, 0.9414], ["N", 0.4974, 0.9906, 0.6516], ["N", 0.2343, 0.4629, 0.7371], ["N", 0.1042, 0.8111, 0.7785], ["N", 0.8287, 0.6248, 0.6486], ["N", 0.1217, 0.7787, 0.6473], ["N", 0.0914, 0.6744, 0.8684], ["Si", 0.2521, 0.5556, 0.7073], ["Si", 0.2234, 0.6897, 0.9286], ["Si", 0.0022, 0.2475, 0.8023], ["N", 0.471, 0.5289, 0.8774], ["Al", 0.4797, 0.828, 0.6676], ["Si", 0.974, 0.7779, 0.6608], ["Al", 0.3422, 0.2027, 0.8136], ["N", 0.6319, 0.9791, 0.9105], ["N", 0.1807, 0.6511, 0.6941], ["Si", 0.1226, 0.9731, 0.7707], ["Si", 0.8596, 0.44, 0.7198], ["Al", 0.7921, 0.742, 0.8336], ["N", 0.4647, 0.1401, 0.8173], ["Si", 0.7069, 0.9438, 0.7207], ["Si", 0.1098, 0.5265, 0.8747], ["N", 0.3425, 0.8473, 0.9153], ["Si", 0.529, 0.1781, 0.8526], ["N", 0.1525, 0.9499, 0.897], ["N", 0.9101, 0.3103, 0.8186], ["N", 0.8052, 0.6728, 0.7501], ["O", 0.024, 0.1943, 0.7322], ["Si", 0.0593, 0.7655, 0.8961], ["Si", 0.6136, 0.9729, 0.9465], ["Si", 0.0997, 0.7198, 0.7152], ["Al", 0.4191, 0.9646, 0.7287], ["N", 0.9204, 0.9988, 0.91], ["N", 0.5811, 0.9445, 0.8175], ["O", 0.2407, 0.8469, 0.7276], ["N", 0.6551, 0.2999, 0.6537], ["N", 0.3196, 0.3947, 0.6397], ["Si", 0.3992, 0.3315, 0.6632], ["N", 0.1962, 0.5981, 0.9627], ["Si", 0.6219, 0.6998, 0.9469], ["N", 0.3809, 0.3727, 0.8273], ["N", 0.42, 0.0948, 0.7013], ["Si", 0.0369, 0.0129, 0.8268], ["Si", 0.3079, 0.4765, 0.8226], ["N", 0.8009, 0.7536, 0.955], ["Si", 0.8347, 0.8049, 0.9191], ["O", 0.9873, 0.2771, 0.9339], ["N", 0.9892, 0.5838, 0.7367], ["Si", 0.5103, 0.438, 0.8533], ["Si", 0.2767, 0.1189, 0.7057], ["Al", 0.188, 0.3021, 0.7126], ["O", 0.9563, 0.3882, 0.8755], ["N", 0.3728, 0.1771, 0.6504], ["N", 0.0541, 0.0942, 0.9604], ["N", 0.3054, 0.6618, 0.6444], ["O", 0.3525, 0.3024, 0.6996], ["O", 0.204, 0.4612, 0.8561], ["Si", 0.5768, 0.6394, 0.6761], ["Si", 0.9595, 0.0451, 0.671], ["O", 0.4803, 0.2862, 0.8656], ["Si", 0.2602, 0.8016, 0.7828], ["N", 0.0158, 0.4767, 0.6482], ["N", 0.2861, 0.8069, 0.8199], ["O", 0.7903, 0.0761, 0.9588], ["N", 0.4164, 0.6407, 0.8166], ["Si", 0.2223, 0.2111, 0.9466], ["N", 0.66, 0.7401, 0.9101], ["N", 0.972, 0.3223, 0.7683], ["O", 0.5195, 0.5452, 0.9593], ["O", 0.6997, 0.6966, 0.6993], ["O", 0.9538, 0.9437, 0.758], ["N", 0.9829, 0.7653, 0.6985], ["O", 0.7509, 0.0907, 0.7367], ["N", 0.2086, 0.2366, 0.909], ["O", 0.2048, 0.6337, 0.7733], ["N", 0.4568, 0.0275, 0.8716], ["Si", 0.9379, 0.1153, 0.9404], ["N", 0.5593, 0.485, 0.6625], ["N", 0.3401, 0.1747, 0.9622], ["O", 0.55, 0.9002, 0.7057], ["O", 0.7842, 0.3315, 0.7468], ["N", 0.2017, 0.5383, 0.9073], ["N", 0.5189, 0.0406, 0.9616], ["N", 0.708, 0.3049, 0.8482], ["O", 0.0764, 0.6939, 0.9261], ["Al", 0.7683, 0.9828, 0.8874], ["Si", 0.8283, 0.3294, 0.786], ["Si", 0.1461, 0.6448, 0.6575], ["N", 0.1158, 0.1096, 0.6919], ["Si", 0.8918, 0.2414, 0.7352], ["Al", 0.2854, 0.4274, 0.8886], ["Si", 0.8136, 0.6586, 0.7139], ["O", 0.7582, 0.7786, 0.7985], ["N", 0.9114, 0.3325, 0.7031], ["Si", 0.5317, 0.0496, 0.7974], ["Si", 0.0141, 0.0382, 0.7247], ["O", 0.6816, 0.1798, 0.787], ["N", 0.8582, 0.975, 0.7026], ["Si", 0.8446, 0.2735, 0.8523], ["Si", 0.7477, 0.4495, 0.8283], ["N", 0.1852, 0.0675, 0.7385], ["N", 0.5796, 0.8157, 0.9621], ["N", 0.7602, 0.4904, 0.7014], ["N", 0.837, 0.4881, 0.7969], ["Si", 0.1018, 0.0733, 0.8923], ["N", 0.4146, 0.6097, 0.688], ["Si", 0.4798, 0.9082, 0.8906], ["N", 0.4173, 0.9477, 0.7692], ["N", 0.7233, 0.8407, 0.8557], ["Si", 0.7839, 0.7987, 0.7649]]}, "definitions": "The barrier for holes is the channel's valence edge less the insulator's, and that for electrons is the insulator's conduction edge less the channel's. By our own rule, the glass's valence edge passes over one filled level for every 20 anions, which in oxides usually puts it 0.2 to 0.7 eV under the highest, and with nitrogen can put it further. Its conduction edge passes over up to as many empty levels that are spread over fewer than ten atoms.", "run_times": ["r²SCAN and HSE06 on the channel's crystal (4 atoms): 11 s on 16 vCPUs (Intel Xeon).", "melt, quench and vibrations of the glass with PET-MAD, 6 runs (130 atoms): 995 to 1,104 s each on 4 vCPUs (Intel Xeon).", "r²SCAN relaxation of the glass in the DFT code, 6 runs (130 atoms): 115 to 200 s each on 16 vCPUs (Intel Xeon).", "levels of the glass in the DFT code, once with HSE06 and twice with dielectric-dependent PBE0, 6 runs (130 atoms): 174 to 273 s each on 16 vCPUs (AMD EPYC, Intel Xeon).", "melt and quench of the insulator on the channel with PET-MAD, 10 runs (307 atoms): 1,317 to 4,318 s each on 16 vCPUs (AMD EPYC).", "r²SCAN relaxation of the stack in the DFT code, 10 runs (397 atoms): 263 to 667 s each on 16 vCPUs (AMD EPYC, Intel Xeon)."]}